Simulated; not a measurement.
{"formula": "SrFeF5", "space_group": "Cm", "property": "electric field gradients and quadrupole couplings", "method": {"name": "r²SCAN+U (U = 2.5 eV on Fe)", "program": "dft", "known_error": "In our tests on 74 crystals, none a known magnet or with a U, 83 quadrupole couplings lay typically 10% from the measured ones, but small ones can be far off, and in four salts with nearly degenerate d orbitals Fe's Mössbauer splittings were mostly 1.6 to 3 times too large."}, "notes": ["The gradients are for atoms at rest. Vzz is the tensor's principal value of largest size. A coupling is the size of eQVzz/h, for the isotope's tabulated quadrupole moment Q (Stone, IAEA, INDC(NDS)-0833, 2021). A site's number counts its element's sites in the structure's order.", "The gradients are those of the magnetic state, whose order, uneven filling of the orbitals or slight distortion can give a site a gradient or an asymmetry that the structure's symmetry forbids. Where it makes a site's atoms differ, the largest is given. An NQR line leaves out the hyperfine field of that order, which would split it.", "The remaining notes are on the crystal's structure and ground state.", "In our tests on five chlorides and bromides, the gap in r²SCAN with a U was up to 1.5 eV too narrow. We have tested no fluoride, whose gap may be several eV too narrow.", "r²SCAN+U can choose the wrong magnetic order, or give one to a crystal that really has none."], "caution": "The crystal's structure or ground state is in some doubt; see the notes after the results.", "values": {"sites": {"Sr": {"Vzz_1e21_V_per_m2": 6.04, "asymmetry": 0.31, "Vzz_axis": "along a", "isotope": "87Sr", "quadrupole_coupling_size_MHz": 44.5, "highest_NQR_line_MHz": 7.37}, "Fe": {"Vzz_1e21_V_per_m2": 6.38, "asymmetry": 0.29}, "F1": {"Vzz_1e21_V_per_m2": 7.58, "asymmetry": 0.15}, "F2": {"Vzz_1e21_V_per_m2": 6.55, "asymmetry": 0.21}, "F3": {"Vzz_1e21_V_per_m2": 6.59, "asymmetry": 0.64}, "F4": {"Vzz_1e21_V_per_m2": 6.1, "asymmetry": 0.43}, "F5": {"Vzz_1e21_V_per_m2": 10.8, "asymmetry": 0.26}}}, "structure": {"cell": {"a": 9.572, "b": 3.983, "c": 5.457, "beta": 91.39}, "sites": [["Sr", "2a", 0, 0, 0], ["Fe", "2a", 0.3236, 0, 0.5345], ["F", "2a", 0.1569, 0, 0.3509], ["F", "2a", 0.2337, 0, 0.8425], ["F", "2a", 0.4315, 0, 0.2397], ["F", "2a", 0.4965, 0, 0.737], ["F", "2a", 0.8425, 0, 0.5499]], "relaxed_in": "r²SCAN+U (U = 2.5 eV on Fe)", "starting_structure": "a calculated one from the Open Quantum Materials Database"}, "ground_state": {"method": "r²SCAN+U", "program": "dft", "energy_above_hull_meV_per_atom": 51, "magnetic_order": "antiferromagnetic"}, "notes_on_the_results": {"notes": ["The remaining notes are on the crystal's structure and ground state.", "The crystal's relaxation moved far from the starting structure.", "The crystal lies 51 meV per atom above another structure of this formula, a measured one (COD 1525539) in space group P2_1/c."]}, "run_times": {"this_property": ["r²SCAN+U single point with electric field gradients (14 atoms, 175 k-points, spin-polarised): 68 s on 16 vCPUs (Intel Xeon)."]}}